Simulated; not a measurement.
{"material": "amorphous Al₆₉Si₃₁ oxide", "family": "optical oxide films and glasses", "design": {"base": "Al", "second": "Si", "second_percent": 31, "third": null, "third_percent": 0, "fourth": null, "fourth_percent": 0}, "nominal_atomic_percent": {"Al": 25.99, "O": 62.34, "Si": 11.68}, "method": "One cell of this glass, which learned potentials quenched from the melt and DFT then relaxed. One cell's values scatter about the glass's. Springs kept the hot anions from pairing. So fast a quench leaves more disorder than a real glass has, and the composition may really crystallise or unmix. VASP then calculated the cells in r²SCAN+rVV10 at one k-point, without spin. A cell counts as relaxed if no force is over 0.15 eV/Å. A learned potential proposes how the ions follow a strain or a field, and directions in which it slides are pinned. That can leave one cell's modulus a fifth too high. The moduli are Voigt's averages, an upper bound. Neighbours are counted within 1.32 times the cation's usual distance to its three nearest anions, and their means are over the cations. The mean bond length averages each kind of bond's median. The formation energy is from the elements' crystals and molecules, whose runs had their own cutoff and k-meshes, with no correction. The electrons' responses are plain r²SCAN's. The spectrum is of independent electrons on a finer mesh, with the empty bands raised by HSE06's shift. Tauc's line is fitted where α is 30,000 to 200,000 per cm, and no gap is given where it ends well below the cells' lowest transitions. The index is at 633 nm, from ε∞ in a finite field, with that spectrum's dispersion.", "check_against_measurements": {"summary": "Against measurements on dense films and bulk glasses of oxides and oxynitrides, this method's mean error, and its root-mean-square error in a change, were: density 1% low and 5% (45 cases); Young's modulus 18% low and 21% (29 cases); index 1% high and 3% (34 cases); dielectric constant κ 3% low and 37% (76 cases); Tauc gap 13% low and 23% (31 cases, and 1 with no value). Over amorphous materials of all sorts, they were 1% high and 2% for 50 bond lengths, and 1% high and 13% for 53 coordination numbers. No formation energy or thermal conductivity was compared.", "properties": {"density": {"bar": "met", "least_change_taken_as_resolved": "12%"}, "Young's modulus": {"bar": "missed, with an error in a change of 21% (23% among films), against a bar of 11% and 64% for predicting no change", "least_change_taken_as_resolved": "26%"}, "refractive index": {"bar": "missed, with an error in a change of 4.1% among films, against a bar of 3.5% and 19% for predicting no change", "least_change_taken_as_resolved": "7%"}, "dielectric constant κ": {"bar": "missed, with an error in a change of 37% (45% among films), against a bar of 15% and 90% for predicting no change", "least_change_taken_as_resolved": "57%"}, "Tauc gap": {"bar": "missed, with an error in a change of 23%, against a bar of 9% and 39% for predicting no change", "least_change_taken_as_resolved": "26%"}, "mean bond length": {"bar": "missed, with an error in a change of 2.7% among films, against a bar of 2% and 22% for predicting no change", "least_change_taken_as_resolved": "4%"}, "mean coordination number": {"bar": "missed, with an error in a change of 13% (15% among films), against a bar of 10% and 69% for predicting no change", "least_change_taken_as_resolved": "17%"}}}, "atoms_in_the_cell": {"Al": 26, "O": 63, "Si": 12}, "density_g_per_cm3": 2.924, "youngs_modulus_gpa": 127.932, "mean_coordination": 4.395, "mean_bond_length_angstrom": 1.76, "formation_energy_ev_per_atom": -3.075, "static_dielectric_constant": 6.733, "refractive_index": 1.627, "tauc_gap_ev": 6.039, "bulk_modulus_gpa": 97.674, "shear_modulus_gpa": 49.907, "electronic_dielectric_constant": 2.61, "hse06_gap_between_levels_at_gamma_ev": 5.27, "failures": [], "structure_from_the_learned_potential": {"cubic_cell_side_angstrom": 10.528, "positions_angstrom": {"Al": [[4.159, 10.202, 2.532], [4.36, 0.373, 5.182], [6.467, 0.449, 9.046], [6.77, 10.08, 3.67], [4.707, 4.666, 0.821], [1.578, 8.61, 9.907], [6.99, 5.829, 9.457], [3.648, 2.158, 9.966], [7.035, 1.208, 6.507], [9.991, 10.465, 4.806], [10.483, 2.941, 5.859], [5.883, 8.033, 7.643], [8.448, 8.05, 3.404], [0.658, 2.134, 8.618], [10.007, 5.47, 3.257], [3.17, 2.365, 2.589], [0.729, 5.942, 5.958], [7.396, 3.832, 2.673], [3.462, 6.683, 5.785], [10.333, 2.425, 2.926], [1.159, 5.847, 0.762], [5.028, 5.0, 3.44], [1.993, 4.429, 3.837], [9.283, 9.799, 0.164], [5.676, 7.859, 4.49], [4.7, 5.047, 8.305]], "O": [[6.3, 0.26, 5.248], [5.95, 0.247, 2.218], [1.216, 7.419, 8.737], [10.482, 1.356, 1.536], [5.377, 4.063, 6.87], [4.668, 9.388, 4.09], [3.916, 1.115, 3.584], [6.022, 4.72, 1.986], [7.415, 5.425, 6.393], [2.132, 5.215, 9.963], [8.488, 5.261, 8.821], [3.843, 3.425, 8.596], [3.574, 9.98, 6.504], [10.365, 7.299, 3.798], [9.366, 3.634, 6.976], [9.012, 8.546, 1.433], [2.451, 7.711, 3.227], [9.297, 9.027, 9.126], [0.877, 9.69, 4.143], [1.136, 2.311, 6.953], [5.627, 4.661, 9.865], [3.787, 3.111, 0.949], [10.037, 6.222, 0.443], [9.184, 3.842, 2.828], [1.513, 2.813, 3.167], [3.258, 6.004, 7.665], [4.035, 8.831, 1.466], [2.406, 5.278, 5.333], [4.632, 6.432, 4.287], [10.086, 0.807, 8.806], [3.889, 6.075, 1.569], [8.534, 6.331, 2.558], [1.909, 7.507, 0.758], [5.461, 1.301, 10.387], [5.672, 6.548, 8.499], [9.823, 10.01, 6.465], [4.241, 1.974, 5.965], [10.018, 1.728, 4.566], [6.684, 8.413, 3.061], [8.583, 9.884, 3.856], [2.867, 9.441, 9.164], [7.583, 7.91, 7.415], [6.471, 4.265, 4.256], [3.666, 3.941, 3.382], [0.182, 4.567, 4.783], [7.776, 0.206, 7.788], [1.816, 1.724, 10.012], [0.709, 5.216, 7.662], [6.035, 1.791, 7.875], [5.391, 9.602, 8.436], [9.725, 6.706, 6.287], [7.466, 2.677, 5.789], [7.388, 6.857, 0.223], [1.757, 7.542, 5.655], [7.296, 2.348, 1.766], [7.657, 0.258, 0.052], [3.772, 1.159, 8.429], [2.683, 0.732, 1.581], [10.427, 3.514, 9.397], [0.656, 9.881, 0.28], [1.102, 5.285, 2.443], [4.937, 7.726, 6.21], [7.573, 7.451, 4.927]], "Si": [[1.222, 8.138, 4.197], [8.746, 6.961, 1.01], [9.742, 4.439, 8.297], [1.274, 0.809, 0.763], [1.866, 5.982, 8.57], [3.198, 7.53, 1.791], [9.34, 10.167, 7.974], [8.165, 6.878, 6.337], [6.74, 4.087, 5.884], [6.61, 1.13, 1.036], [4.552, 2.448, 7.429], [3.776, 10.096, 8.06]]}}, "structure_relaxed_by_dft": {"cubic_cell_side_angstrom": 10.514, "positions_angstrom": {"Al": [[4.155, 10.191, 2.522], [4.343, 0.364, 5.169], [6.454, 0.443, 9.039], [6.777, 10.073, 3.668], [4.69, 4.659, 0.819], [1.552, 8.597, 9.879], [6.966, 5.814, 9.453], [3.638, 2.148, 9.958], [7.025, 1.191, 6.503], [9.987, 10.464, 4.803], [10.481, 2.946, 5.849], [5.869, 8.023, 7.636], [8.45, 8.045, 3.409], [0.669, 2.13, 8.599], [9.996, 5.469, 3.257], [3.167, 2.361, 2.586], [0.729, 5.938, 5.949], [7.397, 3.844, 2.66], [3.462, 6.677, 5.77], [10.318, 2.425, 2.919], [1.159, 5.843, 0.766], [5.032, 4.987, 3.443], [1.996, 4.427, 3.826], [9.268, 9.776, 0.181], [5.669, 7.856, 4.481], [4.685, 5.037, 8.292]], "O": [[6.288, 0.233, 5.252], [5.95, 0.262, 2.226], [1.203, 7.397, 8.716], [10.461, 1.351, 1.537], [5.372, 4.054, 6.862], [4.65, 9.368, 4.077], [3.914, 1.118, 3.579], [6.008, 4.709, 1.979], [7.41, 5.417, 6.387], [2.127, 5.198, 9.955], [8.465, 5.249, 8.817], [3.831, 3.42, 8.586], [3.536, 9.97, 6.485], [10.342, 7.307, 3.793], [9.346, 3.615, 6.966], [9.001, 8.526, 1.448], [2.447, 7.713, 3.209], [9.301, 9.003, 9.127], [0.891, 9.699, 4.137], [1.158, 2.327, 6.941], [5.617, 4.642, 9.85], [3.78, 3.102, 0.953], [10.019, 6.206, 0.448], [9.183, 3.843, 2.825], [1.512, 2.815, 3.154], [3.247, 5.989, 7.647], [4.041, 8.83, 1.442], [2.403, 5.276, 5.319], [4.631, 6.423, 4.276], [10.087, 0.802, 8.778], [3.875, 6.069, 1.554], [8.513, 6.314, 2.569], [1.9, 7.502, 0.744], [5.451, 1.297, 10.377], [5.657, 6.538, 8.489], [9.804, 9.982, 6.453], [4.249, 1.966, 5.951], [10.015, 1.737, 4.563], [6.686, 8.411, 3.056], [8.585, 9.882, 3.85], [2.846, 9.428, 9.149], [7.572, 7.903, 7.42], [6.478, 4.268, 4.247], [3.667, 3.933, 3.38], [0.178, 4.562, 4.783], [7.766, 0.198, 7.791], [1.813, 1.722, 9.998], [0.697, 5.199, 7.651], [6.033, 1.789, 7.871], [5.37, 9.59, 8.416], [9.713, 6.7, 6.281], [7.454, 2.655, 5.771], [7.361, 6.845, 0.234], [1.755, 7.536, 5.642], [7.308, 2.361, 1.748], [7.65, 0.25, 0.058], [3.767, 1.159, 8.419], [2.685, 0.727, 1.575], [10.403, 3.495, 9.39], [0.649, 9.863, 0.283], [1.105, 5.292, 2.448], [4.927, 7.721, 6.202], [7.559, 7.451, 4.928]], "Si": [[1.225, 8.141, 4.187], [8.725, 6.943, 1.018], [9.718, 4.424, 8.289], [1.27, 0.805, 0.762], [1.859, 5.961, 8.558], [3.196, 7.531, 1.77], [9.33, 10.14, 7.967], [8.153, 6.873, 6.335], [6.74, 4.075, 5.876], [6.608, 1.136, 1.037], [4.548, 2.446, 7.419], [3.753, 10.082, 8.042]]}}, "run_times": ["melt and quench on the learned potential PET-MAD-S 1.6, 6 runs (98 to 101 atoms): 2,888 to 3,543 s each on 4 vCPUs (Intel Xeon).", "r²SCAN+rVV10 relaxation in VASP, 6 runs (98 to 101 atoms): 196 to 472 s each on 16 vCPUs (AMD EPYC, Intel Xeon).", "r²SCAN response to a field in VASP, 4 runs (98 to 101 atoms): 432 to 685 s each on 16 vCPUs (AMD EPYC, Intel Xeon).", "r²SCAN+rVV10 force constants in VASP, 4 runs (98 to 101 atoms): 333 to 536 s each on 16 vCPUs (AMD EPYC, Intel Xeon).", "r²SCAN+rVV10 elastic constants in VASP, 5 runs (98 to 101 atoms): 475 to 720 s each on 16 vCPUs (AMD EPYC, Intel Xeon).", "HSE06 levels in VASP, 4 runs (98 to 101 atoms): 95 to 150 s each on 16 vCPUs (AMD EPYC, Intel Xeon).", "r²SCAN optical spectrum in VASP, 4 runs (98 to 101 atoms): 277 to 398 s each on 16 vCPUs (Intel Xeon).", "r²SCAN response to a field in VASP (again, by damped steps, as the Born charges had missed their sum rule) (101 atoms): 939 s on 16 vCPUs (Intel Xeon).", "r²SCAN+rVV10 elastic constants in VASP, with no result: 821 s on 16 vCPUs (AMD EPYC)."]}